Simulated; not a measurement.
{"formula": "DyAu2Si2", "space_group": "I4/mmm", "property": "plasma frequency and Fermi velocity", "method": {"name": "r²SCAN", "program": "Our DFT code and BoltzTraP2 26.3.1", "known_error": "In our tests on 28 metals, its plasma frequencies missed the measured ones by 13% in the median and were mostly too high, most of all in the magnets Fe and FeSn, at 1.7 and 2.6 times the measured."}, "notes": ["BoltzTraP2 interpolated the bands from 210 irreducible k-points. The sums over the Fermi surface are at 300 K, without spin–orbit coupling. The plasma frequency is Drude's, unscreened. All electrons are taken to have one mean free path λ, which isn't calculated. Correlations that make electrons heavier are left out.", "The remaining notes are on the crystal's structure and ground state.", "Dy is calculated as trivalent, with its 4f electrons held in the core, so their moment and levels are left out. Its PAW file is pslibrary's, regenerated with an added f projector that was set by agreement with VASP.", "The ground state's values with spin–orbit coupling are our DFT code's without it, plus the changes that VASP finds in r²SCAN, since our DFT code can't add it with our PAW files that hold 4f electrons in the core."], "structure": {"cell": {"a": 4.24, "c": 10.166}, "sites": [["Dy", "2a", 0, 0, 0], ["Au", "4d", 0, 0.5, 0.25], ["Si", "4e", 0, 0, 0.3876]], "relaxed_in": "r²SCAN", "starting_structure": "a measured one from the Crystallography Open Database"}, "values": {"plasma_frequency_eV": 5.0, "rms_fermi_velocity_1e5_m_per_s": 8.43, "resistivity_times_mean_free_path_1e-16_ohm_m2": 17.4, "lowest_plasma_frequency_eV": 4.83, "highest_plasma_frequency_eV": 5.09, "resistivity_times_mean_free_path_along_best_axis_1e-16_ohm_m2": 16.1, "resistivity_times_mean_free_path_along_worst_axis_1e-16_ohm_m2": 18.1}, "ground_state": {"method": "r²SCAN", "program": "our DFT code", "energy_above_hull_meV_per_atom": 7, "magnetic_order_without_4f_moments": "none"}, "notes_on_the_results": {"notes": ["The plasma frequency is 5.09 eV in the ab plane and 4.83 along c, with a root mean square of 5.00.", "The resistivity times λ is 18.1 × 10⁻¹⁶ Ω m² in the ab plane and 16.1 along c, with a harmonic mean of 17.4."]}, "run_times": {"this_property": ["Our DFT code, r²SCAN single point with band energies, 3 runs (5 atoms, 512 k-points): from 9 s (bands at 89 k-points) to 17 s (bands at 320 k-points) on 4 vCPUs (AMD EPYC), summing to 37 s.", "BoltzTraP2, band interpolation and Boltzmann transport, 2 runs (5 atoms, 3 bands): 9 s (89 irreducible k-points) and 9 s (210 irreducible k-points) on 4 vCPUs (Intel Xeon).", "Together these used 3.7 vCPU-minutes."]}}